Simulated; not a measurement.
{"formula": "Ba2(BO3)Cl", "space_group": "P-3m1", "property": "spin–orbit splittings at the band edges", "method": {"name": "r²SCAN with spin–orbit coupling", "program": "dft", "known_error": "In our tests on 11 semiconductors with no atom heavier than tellurium, r²SCAN's split-off energies were typically 5% under the measured ones (in Carrier and Wei, arXiv:cond-mat/0403409), while its gaps are usually too narrow, and its spin splittings have had only one test against measurement (Sakano et al., arXiv:1205.3005)."}, "notes": ["The bands, and so the gap, were made self-consistent with spin–orbit coupling, with no atom moved.", "The crystal has an inversion, which with time reversal keeps every level twofold, so no band's spins are split.", "The remaining notes are on the crystal's structure and ground state.", "The gap in r²SCAN is typically 20 to 30% too narrow, by our tests."], "values": {"r²SCAN_gap_without_the_coupling_eV": 3.88, "r²SCAN_gap_with_the_coupling_eV": 3.88, "valence_top_at": "Γ", "conduction_bottom_at": "Γ", "valence_spin_splitting_meV": 0, "valence_spin_splitting_coefficient_α_eV_Å": 0, "conduction_spin_splitting_meV": 0, "conduction_spin_splitting_coefficient_α_eV_Å": 0}, "structure": {"cell": {"a": 5.496, "c": 10.723}, "sites": [["Ba", "2d", "1/3", "2/3", 0.0764], ["Ba", "2d", "1/3", "2/3", 0.6907], ["B", "2c", 0, 0, 0.1374], ["O", "6i", 0.1455, 0.8545, 0.8629], ["Cl", "2d", "1/3", "2/3", 0.3854]], "relaxed_in": "r²SCAN", "starting_structure": "a guess, made by putting other elements into another crystal's structure, and relaxing or resizing it with learned potentials"}, "ground_state": {"method": "r²SCAN", "program": "dft", "energy_above_hull_meV_per_atom": 0, "magnetic_order": "none"}, "notes_on_the_results": {"notes": ["Without the coupling, neither edge is a threefold level that lies clear of the other bands, so no split-off energy is given."]}, "run_times": {"this_property": ["r²SCAN+SOC single point with band energies (14 atoms, 75 k-points, with a search for the band edges over many further k-points): 8 s on 16 vCPUs (AMD EPYC)."]}}